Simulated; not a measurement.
{"formula": "TiW2", "space_group": "Fmmm", "property": "optical response and colour of a metal", "method": {"name": "r²SCAN", "program": "dft", "known_error": "In our tests on 21 metals, its reflectance near 633 nm missed the measured one by 4 percentage points in the median, but by 19 to 28 in copper, TiN and AuAl₂, and in an earlier test by 38 in VN."}, "notes": ["The spectrum is that of independent particles, without local fields or spin–orbit coupling. The free electrons' damping isn't calculated, but taken as 0.1 eV. The transitions between bands are smeared by 0.1 eV, and their lifetimes, which would smooth peaks and dips, are left out.", "A reflectance is a flat surface's at normal incidence, and the colour is that of its mirror reflection in daylight. They and ε are means over polarisations. The film is free-standing and has that mean ε, and the sunlight is AM1.5G. The sphere is far smaller than the wavelength, and a value for a range is a mean over photon energy.", "These are the figures of the magnetic order that is given, and can change much with that order. The plasma energy and colour can be far off if the moments are false. Its magnetic order, with its orbitals, has less symmetry than the structure, and so adds to any difference between polarisations. Domains, or warmth, would average that part out.", "The lowest plasmon is taken as the first energy at which ε₁ rises through zero with an ε₂ under 2, or under 5 if that zero is sharp. The strongest peak of energy loss can lie far higher. Over 8 eV ε₁ often grazes zero, so the plasmon can be many eV wide, and another zero could have counted. Its energy hasn't been tested against measurement."], "caution": "The crystal's structure or ground state is in some doubt; see the notes after the results.", "structure": {"cell": {"a": 3.165, "b": 4.496, "c": 13.486}, "sites": [["Ti", "4a", 0, 0, 0], ["W", "8i", 0, 0, 0.332]], "relaxed_in": "r²SCAN", "starting_structure": "a calculated one, made by putting other elements into a structure from the Materials Project or the Crystallography Open Database and relaxing it with the learned potential PET-OMat"}, "values": {"unscreened_plasma_energy_of_free_electrons_eV": 6.23, "least_unscreened_plasma_energy_over_polarisations_eV": 5.76, "polarisation_of_plasmon_and_onset": "along a", "lowest_plasmon_eV": 15.49, "interband_onset_eV": null, "reflectance_percent": {"450 nm": 51, "550 nm": 53, "633 nm": 57, "650 nm": 57}, "permittivity_at_633_nm": {"ε1": -1.1, "ε2": 23}, "interband_ε2": {"0.5 eV": 64, "0.75 eV": 42, "1 eV": 27, "1.25 eV": 23, "1.5 eV": 25, "2 eV": 22, "3 eV": 18, "5 eV": 19}, "plasmonic_quality_−ε1/ε2_at_633_nm": 0.05, "colour_CIELAB": {"L*": 78, "a*": 2, "b*": 3, "C*": 4}, "sunlight_absorbed_by_an_opaque_piece_percent": 38, "daylight_through_a_10_nm_film_percent": 21, "width_of_hyperbolic_range_eV": 0.0, "absorption_of_a_small_sphere_in_water_um2_per_um3": {"400 to 700 nm": 12, "700 to 1350 nm": 5.0}, "mean_interband_ε2_from_800_to_2500_nm": 34}, "ground_state": {"method": "r²SCAN", "program": "dft", "energy_above_hull_meV_per_atom": 64, "magnetic_order": "antiferromagnetic", "kind_of_order_is_decided_in_this_method": false}, "notes_on_the_results": {"notes": ["The free electrons' plasma energy is 6.23 eV (6.7 along a, 6.2 along b and 5.8 along c). The plasmon is given for light polarised along a, where the crystal conducts best. That polarisation's ε₁ first rises through zero at 2.05 eV, but with an ε₂ of 19 that is too damped to count as a plasmon. The lowest zero that is sharp, or has little loss, is the plasmon at 15.49 eV.", "Up to 8 eV, the mean ε₂ of the transitions between bands has a local peak of 21 at 4.5 eV. For light polarised along a, the ε₂ of the transitions between bands is already over 1 at 0.3 eV, the lowest energy that is looked at, so no onset is given. A clear window, in which it stays under 1 just above the plasmon, is looked for only where the plasmon lies under 5 eV.", "At 633 nm, by axis, ε is −1.1 + 19i along a, −3.4 + 25i along b and 1.2 + 26i along c. Depending on the polarisation, it reflects 54% along a, 60% along b and 57% along c, a contrast of 6 points.", "The absorption of a small sphere of it in water has no strong, clear peak between 0.5 and 5 eV, but rises to 28 μm² per μm³ by 5 eV. The sphere's plasmon needs ε₁ near −3.5 and a small ε₂.", "From 1.43 eV to 2.36 eV, ε₁ is negative for one polarisation and positive for another, and that is the widest of several such stretches. But to count as hyperbolic it has to be larger in size than ε₂ in both, and no such range is 0.05 eV wide. Within that stretch it comes nearest at 1.68 eV, where ε is −4.9 + 21i along a, −2.0 + 30i along b and 3.4 + 25i along c.", "The remaining notes are on the crystal's structure and ground state.", "Another structure of this formula, one built by analogy with a form of Ti₂W₃Mo, in space group P-3m1, lies 54 meV per atom below the crystal.", "The magnetic order is undecided, since the lowest states are too close to rank with confidence. Only some starts reach its moments, and DFT often gives such a metal moments that the real one lacks, so this one's may not be real.", "In its magnetic order, a distortion strains the crystal by up to 0.4%, which is averaged out in the structure that is given."]}, "run_times": {"this_property": ["r²SCAN single point with independent-particle optics (6 atoms, 2,304 k-points, 102 bands, k·p interpolation between the k-points, spin-polarised): 20 s on one H100 GPU."]}}